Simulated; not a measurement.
{"material": "amorphous Y₄₉Hf₂₈Ta₂₃ oxide", "nominal_atomic_percent": {"Hf": 9.76, "O": 65.16, "Ta": 8.01, "Y": 17.07}, "how_its_cells_were_made": "The learned potential PET-MAD-S 1.6 cooled 6 melts of about 101 atoms (starting temperature 4400 to 4500 K) at 96 to 99 K/ps, with its pressure corrected to DFT's, to 45% of their starting temperature, and then to 300 K in a few ps. VASP, in r²SCAN+rVV10 without spin, then relaxed each glass's atoms and volume at 0 K. Springs kept the hot anions from pairing. So fast a quench leaves more disorder than a real glass has, and the composition may really crystallise or unmix.", "cells": 6, "density": {"method": "The volume that VASP's r²SCAN+rVV10 gave after the learned potential's quench.", "known_error": "It was 4% from the measured density (root mean square) in 45 oxide glasses and dense films.", "g_per_cm3": 7.22}, "thermal_conductivity": {"method": "Calculated by the harmonic theory of Allen and Feldman, in r²SCAN+rVV10 without spin, by our plane-wave PAW DFT code. That relaxed each cell's atoms again at its volume, to 0.003 eV/Å, and found its force constants by perturbation theory, at 500 eV and Γ. They were interpolated to 4×4×4 wavevectors, with the long-ranged forces of the Born charges. A mode's diffusivity sums its couplings to the others by the heat flux, and we gave that sum's delta function a Gaussian's standard deviation of 1 to 1.1 meV, which is four spacings of the lower half of the modes. The modes have Bose–Einstein statistics, and the structure is frozen at every temperature. Anharmonicity, the long free paths of sound waves, any electrons' heat and a film's interfaces are left out.", "known_error": "It usually reads low, and it failed its check on films. For about 55 bulk oxide glasses at room temperature, it gave a median 0.8 of the measured value, and 0.65 to 1.1 for eight in ten. About a quarter of those were measured as diffusivities, which we multiplied by our own heat capacities. For 19 oxide and nitride films the median was 0.8 too, but that range was 0.5 to 1.6, and it predicted the changes between one laboratory's films no better than assuming none. In–Zn and In–Ga–Zn oxides read 0.45 to 0.75, and no oxide of Hf or Zr could be checked. Other temperatures are nearly unchecked, and the cold values can be much lower still, as Si₃N₄'s was at 100 K.", "numerical_tests": "In tests on three to fourteen oxide cells each, other k-points, a higher cutoff or HSE06 moved the value at 300 K by under 2%. Twice the atoms moved Al₂O₃'s by 2%, and SiO₂'s by −1 ± 8%. VASP's force constants, with our own sum, agreed within 3% in two cells.", "cautions": ["Some of these results are doubtful; see the notes after them."], "at_300_k_w_per_m_k": 0.812, "its_standard_error_over_the_cells": 0.01, "by_cell_at_300_k_w_per_m_k": {"1": 0.783, "2": 0.794, "3": 0.789, "4": 0.86, "5": 0.82, "6": 0.824}, "thermal_diffusivity_at_300_k_mm2_per_s": 0.336, "by_temperature_w_per_m_k": {"100 K": 0.415, "150 K": 0.568, "200 K": 0.679, "250 K": 0.757, "300 K": 0.812, "400 K": 0.879, "500 K": 0.916, "600 K": 0.938}, "notes_on_the_results": {"cautions": ["In cell 5, the Bragg reflections are near or over our limit for a glass, so there may be some crystalline order.", "In cells 2 and 5, some interpolated modes away from Γ are imaginary, and are left out."]}}, "minimum_thermal_conductivity": {"method": "Cahill and Pohl's formula, for comparison, with the speeds of sound from Voigt's averages of VASP's r²SCAN+rVV10 elastic constants. For those a learned potential proposed how the ions follow a strain.", "known_error": "For about 75 oxides and nitrides, the value at 300 K was a median 1.0 times the measured one, and 0.7 to 1.6 for eight in ten. Such cells' Young's moduli average about a fifth under the measured ones, so the speeds are probably a tenth low.", "longitudinal_and_transverse_speeds_km_per_s": [4.89, 2.52], "at_300_k_w_per_m_k": 0.89, "at_high_temperature_w_per_m_k": 0.99}, "thermodynamics": {"method": "Our harmonic sums over the same r²SCAN+rVV10 modes of our DFT code, at constant volume.", "known_error": "They weren't checked against measurements. They leave out anharmonicity, expansion, the glass transition and the configurational entropy.", "heat_capacity_j_per_g_k": {"100 K": 0.143, "150 K": 0.214, "200 K": 0.267, "250 K": 0.306, "300 K": 0.334, "400 K": 0.37, "500 K": 0.39, "600 K": 0.402}, "vibrational_entropy_at_300_k_j_per_k_and_mole_of_atoms": 20.7, "zero_point_energy_mev_per_atom": 65.2}, "vibrations": {"method": "Our sums over the same harmonic r²SCAN+rVV10 modes and Allen–Feldman diffusivities of our DFT code, with the cells pooled. A participation ratio is 1 where all atoms share a mode's energy equally.", "known_error": "They weren't checked against measurements. In four cells of various glasses, VASP's wavenumbers agreed within about 5 cm⁻¹ (root mean square). So small a cell describes the lowest band poorly, and overstates a localised mode's participation ratio.", "columns": ["per cent of the modes", "their mean diffusivity in mm²/s", "per cent of the conductivity at 300 K", "their mean participation ratio at Γ", "per cent of the infrared intensity at Γ, by the Born charges of every cell"], "by_wavenumber_per_cm": {"0 to 50": [1.8, 0.85, 5.9, 0.18, 0.2], "50 to 100": [7.7, 0.504, 14.8, 0.25, 0.9], "100 to 150": [10.5, 0.399, 15.7, 0.28, 1.9], "150 to 200": [9.6, 0.351, 12.2, 0.34, 3.9], "200 to 250": [9.4, 0.294, 9.7, 0.37, 7.5], "250 to 300": [8.0, 0.266, 7.1, 0.38, 11.0], "300 to 350": [7.3, 0.278, 6.4, 0.36, 16.0], "350 to 400": [7.3, 0.291, 6.3, 0.34, 14.0], "400 to 450": [7.0, 0.287, 5.6, 0.32, 9.8], "450 to 500": [6.4, 0.271, 4.4, 0.29, 7.9], "500 to 550": [5.6, 0.28, 3.6, 0.27, 7.6], "550 to 600": [4.8, 0.284, 2.9, 0.25, 5.6], "600 to 650": [4.2, 0.273, 2.2, 0.24, 4.6], "650 to 700": [3.3, 0.278, 1.6, 0.22, 3.8], "700 to 750": [2.5, 0.247, 1.0, 0.18, 1.9], "750 to 800": [2.1, 0.123, 0.3, 0.12, 1.5], "800 to 850": [1.4, 0.08, 0.1, 0.08, 1.0], "850 to 900": [0.9, 0.02, 0.0, 0.04, 0.7], "900 to 950": [0.2, 0.014, 0.0, 0.02, 0.1]}}, "dielectric_response": {"method": "Perturbation theory in r²SCAN+rVV10 by our DFT code, on a shifted 2×2×2 mesh, with the ions' part from the harmonic modes at Γ. One soft mode can dominate that part in a cell, so these are medians over every cell.", "known_error": "These weren't themselves checked against measurements. In 356 oxide cells both constants were a median 2% above those of a method in VASP, whose static constant erred by about 25% against measured oxides. That one was 1.6 to 1.8 times too high for five of nine films with much La or Zr, and only 0.4 to 0.6 of the four highest measured constants, those of Nb₂O₅, SrTa₂O₆, LaLuO₃ and a bismuth borate.", "electronic_dielectric_constant": 4.15, "static_dielectric_constant": 20.6, "mean_born_charges_e": {"Hf": 4.89, "O": -2.43, "Ta": 5.56, "Y": 3.91}}, "run_times": ["r²SCAN+rVV10 relaxation, perturbation theory with a field and Allen–Feldman sums in our DFT code, 6 runs (98 to 103 atoms): 600 to 903 s each on 16 vCPUs (AMD EPYC)."]}